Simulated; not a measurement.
{"formula": "Sr3Pt7In2", "space_group": "R-3m", "property": "plasma frequency and Fermi velocity", "method": {"name": "r²SCAN", "program": "The DFT code and BoltzTraP2 26.3.1", "known_error": "In our tests on 28 metals, its plasma frequencies missed the measured ones by 13% in the median and were mostly too high, most of all in the magnets Fe and FeSn, at 1.7 and 2.6 times the measured."}, "notes": ["BoltzTraP2 interpolated the bands from 663 irreducible k-points. The sums over the Fermi surface are at 300 K, without spin–orbit coupling. The plasma frequency is Drude's, unscreened. All electrons are taken to have one mean free path λ, which isn't calculated. Correlations that make electrons heavier are left out."], "values": {"plasma_frequency_eV": 3.28, "rms_fermi_velocity_1e5_m_per_s": 4.26, "resistivity_times_mean_free_path_1e-16_ohm_m2": 20.5, "lowest_plasma_frequency_eV": 2.92, "highest_plasma_frequency_eV": 3.9, "resistivity_times_mean_free_path_along_best_axis_1e-16_ohm_m2": 15.5, "resistivity_times_mean_free_path_along_worst_axis_1e-16_ohm_m2": 24.5}, "structure": {"cell": {"a": 5.696, "c": 26.182}, "sites": [["Sr", "3a", 0, 0, 0], ["Sr", "6c", 0, 0, 0.1405], ["Pt", "3b", 0, 0, 0.5], ["Pt", "18h", 0.1668, 0.8332, 0.2506], ["In", "6c", 0, 0, 0.3331]], "relaxed_in": "r²SCAN", "starting_structure": "a calculated one from the Alexandria database"}, "ground_state": {"method": "r²SCAN", "program": "dft", "energy_above_hull_meV_per_atom": 37, "magnetic_order": "none"}, "notes_on_the_results": {"notes": ["The plasma frequency is 2.92 eV in the ab plane and 3.90 along c, with a root mean square of 3.28. On their own k-mesh, these sums have 0.46 states per eV and atom at the Fermi level.", "The resistivity times λ is 24.5 × 10⁻¹⁶ Ω m² in the ab plane and 15.5 along c, with a harmonic mean of 20.5."]}, "run_times": {"this_property": ["r²SCAN single point with band energies (12 atoms, 196 k-points, bands at 40 k-points): 25 s on 4 vCPUs (AMD EPYC).", "r²SCAN single point with band energies, 6 runs (12 atoms, 196 k-points): from 22 s (bands at 264 k-points) to 42 s (bands at 98 k-points) on 16 vCPUs, summing to 2.9 min.", "BoltzTraP2, band interpolation and Boltzmann transport, 4 runs (12 atoms, 6 bands): from 4 s (40 irreducible k-points) to 6 s (663 irreducible k-points) on 4 vCPUs (Intel Xeon), summing to 19 s.", "Together these used 50 vCPU-minutes."]}}